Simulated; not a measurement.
{"material": "amorphous SiO₂/largely crystalline HfO₂ with an oxide layer of 50% Ga and 50% Sc, at 3.6×10¹⁴ cations/cm²", "family": "thinner and thicker dipole layers between amorphous silica and largely crystalline hafnia", "design": {"dopant": "Sc", "codopant": "Ga", "share": 50, "cations": 4}, "added_cations_1e14_per_cm2": {"Ga": 1.81, "Sc": 1.81}, "method": "Learned potentials made this structure. NEP89 quenched the two films, and PET-MAD relaxed them, and then, with every mass set to 25 u, melted the middle of the stack at 5000 K, held it at 3200 K for 4.5 ps, cooled it to 1400 K in 9 ps and then to 100 K, and relaxed it. r²SCAN at 500 eV (PAW, Γ point, dipole correction) then relaxed it for up to 12 steps, towards 0.12 eV/Å. Atoms tagged 0 stayed where the potentials put them, and those tagged 2 moved as one body. The undoped stacks' and crystalline oxides' values were calculated beforehand in the DFT code, with the same PAW files. A threshold shift is the vacuum step of a blank, which is the same stack with a layer of HfO₂, less this stack's. The blank's layer has as many cations as this one. What HSE06 adds to the blank is taken from a blank with eight. No cell was tested for whether bonds still join the silica to the hafnia.", "check_against_measurements": "At this dose the method failed its check. With La, Al and Y, mean shifts from the blank were 0.165 V off, where predicting no shift gives 0.166, though the three came out in the measured order. From the stack with no layer, which wasn't the check's zero, they were 0.05 V off. The measured values were interpolated or scaled from other doses, and the other elements and quantities are unchecked at this one. No measured shift was compared for Ga. Measured with Sc alone, in other stacks: −0.05 V for a whole film of its oxide, with fixed charge taken out (Adachi et al., ECS Transactions 11(4), 157, 2007).", "limits": "There is no silicon channel, gate metal or fixed charge, and the layer was put at the interface by hand. The potentials have no explicit long-range electrostatics. PET-MAD's energies favour large dipoles more than r²SCAN's do, so it probably exaggerates differences between layers. The slab's free faces can set its gap. The melt's height is fixed by an assumed volume for each oxide, which the added thickness mostly repeats.", "note": "This is one small glass. Its step scatters from glass to glass by 0.6 to 1.2 V, depending on the layer, so only the mean of many is a prediction. A state's shares are as the DFT code divides it among the atoms, and another division would give other shares.", "zero_of_the_shifts": "The blank only adds HfO₂ to HfO₂, which should shift nothing, yet its vacuum step lies 0.21 ± 0.05 V from that of the stack with no layer, for an unknown cause. So the zero of these shifts is unsure by about that much, and those from the blank were mostly more negative than the measured ones. This layer's mean shift is negative from the blank and positive from the stack with no layer, so the calculation doesn't show which way it moves a threshold.", "threshold_shift_of_all_cells_V": {"mean": -0.055, "standard_error": 0.077, "cells": 127, "mean_from_the_stack_with_no_layer": 0.153}, "r2SCAN": {"vacuum_step_hafnia_less_silica_eV": -0.475, "slab_gap_eV": 3.898, "highest_filled_state_shares": {"O": 0.95, "Si": 0.0, "Hf": 0.04, "Sc": 0.0, "Ga": 0.0}, "lowest_empty_state_shares": {"O": 0.39, "Si": 0.03, "Hf": 0.57, "Sc": 0.0, "Ga": 0.0}, "threshold_shift_V": -1.391, "largest_force_left_eV_per_angstrom": 0.084, "dopants": {"Ga": {"effective_coordination_number": 3.89, "oxygen_bond_angstrom": 1.862, "share_of_its_oxygens_on_Si": 0.12, "share_of_its_oxygens_on_Hf": 1.0}, "Sc": {"effective_coordination_number": 5.28, "oxygen_bond_angstrom": 2.108, "share_of_its_oxygens_on_Si": 0.11, "share_of_its_oxygens_on_Hf": 1.0}}, "Si_O_Si_bridges": 42, "oxygens_on_one_Si": 12, "O_O_bonds": 0}, "structure_from_the_learned_potentials": {"cell_angstrom": [10.5, 10.5, 28.0], "elements": "O Si O O Si Si O O O O O Si O Si O Si O O Si O O O O Si Si O Si O Si O Si O O O Si Si O O Si O O O Si O Si O Si Si Si O O O Si Si O O O Si O O O O O O O Si O O O O O O O O O Hf Hf O O O O O O O O Hf O O O O O O O Hf O O O O O O Hf Hf O O O O Hf O Hf Hf O O O Hf Hf O O O O Hf O O O Hf O Hf O O O Hf Hf Hf O Hf O Hf O Hf Hf Hf Hf O O Hf O O Sc O O Sc O Ga Ga O", "tags": "1000001100100110001011011011110010101011100100010011000011100010000010102122111222221221122212122111122111111221111212211121222222222211112211111111111111", "positions_angstrom": [[8.44, 9.132, 9.726], [5.124, 1.172, 6.368], [5.323, 3.706, 8.706], [8.865, 1.651, 6.071], [7.66, 2.62, 6.59], [10.136, 1.412, 7.041], [8.971, 0.531, 13.319], [3.994, 0.438, 10.351], [8.237, 4.099, 6.337], [4.528, 6.225, 8.712], [0.799, 8.876, 12.955], [8.641, 9.618, 8.198], [7.549, 8.554, 5.346], [4.297, 0.046, 13.732], [3.622, 2.574, 11.703], [0.167, 6.698, 8.732], [8.772, 8.165, 7.496], [3.753, 8.69, 9.173], [2.961, 10.027, 9.548], [9.89, 0.076, 7.919], [9.519, 4.147, 10.058], [5.321, 0.778, 12.681], [0.75, 8.021, 7.936], [8.438, 7.488, 15.674], [1.629, 10.055, 12.163], [2.434, 0.303, 8.232], [7.555, 7.922, 10.428], [7.813, 6.304, 10.123], [2.482, 3.533, 11.044], [3.278, 4.512, 10.074], [5.025, 7.752, 8.756], [9.002, 6.321, 5.527], [6.038, 1.947, 10.478], [10.246, 2.674, 8.07], [9.897, 1.564, 12.471], [6.013, 2.256, 8.903], [0.926, 0.956, 12.502], [3.163, 4.462, 7.309], [10.297, 2.756, 9.749], [1.721, 4.438, 12.118], [7.966, 8.107, 11.96], [3.552, 1.296, 5.988], [1.809, 5.321, 7.006], [3.087, 10.072, 12.776], [9.44, 5.14, 6.556], [1.423, 5.681, 8.559], [2.34, 0.419, 6.622], [9.132, 5.545, 10.671], [8.935, 7.883, 5.887], [7.305, 10.165, 7.473], [1.71, 9.714, 10.573], [9.981, 2.97, 13.253], [4.047, 4.688, 8.701], [1.264, 8.144, 6.387], [5.156, 1.198, 8.006], [0.493, 4.634, 6.286], [6.045, 8.108, 9.948], [4.74, 1.45, 11.336], [9.592, 1.723, 10.828], [9.471, 5.82, 8.033], [0.996, 1.225, 6.216], [10.416, 8.448, 5.483], [9.327, 5.583, 12.268], [2.024, 6.709, 6.14], [6.22, 2.295, 5.878], [6.49, 9.203, 6.425], [7.465, 2.416, 8.194], [5.609, 8.139, 7.281], [10.277, 6.801, 10.316], [2.268, 9.375, 6.099], [1.373, 2.751, 10.135], [5.518, 10.246, 5.69], [4.414, 5.021, 22.604], [2.043, 4.224, 14.962], [6.898, 10.27, 20.836], [8.373, 3.27, 22.223], [6.859, 5.19, 17.176], [2.367, 7.111, 15.818], [9.885, 7.616, 16.501], [1.648, 3.267, 20.837], [4.416, 8.519, 22.6], [6.895, 3.271, 20.841], [9.621, 3.278, 20.636], [4.416, 1.52, 22.601], [4.892, 10.136, 16.897], [5.783, 5.021, 21.131], [4.374, 10.272, 20.644], [7.204, 1.203, 15.651], [3.326, 8.421, 18.063], [1.648, 6.767, 20.84], [1.974, 1.515, 22.651], [9.668, 1.522, 22.589], [2.345, 9.622, 15.429], [0.535, 5.017, 21.122], [5.281, 1.499, 18.965], [7.228, 8.521, 22.652], [1.973, 5.014, 22.652], [10.365, 10.235, 16.065], [0.574, 2.413, 16.537], [7.418, 8.715, 16.062], [9.754, 7.555, 12.604], [0.538, 8.516, 21.12], [4.37, 6.772, 20.645], [0.224, 5.227, 16.839], [5.22, 6.874, 16.786], [5.706, 8.517, 19.02], [4.057, 8.445, 16.023], [0.392, 6.576, 14.021], [0.617, 4.549, 13.694], [0.538, 1.516, 21.119], [7.229, 1.519, 22.651], [3.152, 5.126, 17.907], [0.063, 1.621, 19.015], [4.247, 6.729, 18.56], [2.037, 1.143, 16.187], [1.974, 8.518, 22.651], [3.469, 1.985, 17.317], [6.897, 6.77, 20.841], [1.651, 10.267, 20.834], [0.856, 8.318, 15.166], [9.055, 8.335, 14.35], [7.779, 6.056, 15.52], [9.667, 5.022, 22.597], [10.217, 3.444, 18.052], [9.668, 8.518, 22.592], [8.374, 6.768, 22.224], [4.368, 3.275, 20.646], [9.621, 6.771, 20.635], [7.226, 5.02, 22.654], [3.119, 3.266, 22.23], [8.374, 10.268, 22.221], [5.786, 1.519, 21.129], [9.624, 10.27, 20.635], [3.121, 10.266, 22.227], [0.292, 8.392, 18.935], [8.51, 10.421, 15.17], [7.947, 6.93, 18.104], [9.934, 6.625, 18.38], [3.12, 6.766, 22.23], [5.786, 8.52, 21.129], [3.892, 10.461, 18.572], [5.659, 5.146, 18.946], [5.69, 3.585, 16.81], [10.281, 10.278, 18.319], [3.88, 1.198, 14.834], [4.905, 9.201, 14.377], [5.399, 1.613, 16.259], [0.421, 5.011, 19.129], [8.372, 10.072, 18.022], [4.453, 3.387, 18.483], [8.411, 4.154, 17.8], [2.022, 5.311, 16.418], [7.185, 8.703, 17.992], [1.928, 0.116, 17.906]]}, "structure_after_r2SCAN": {"cell_angstrom": [10.5, 10.5, 28.0], "elements": "O Si O O Si Si O O O O O Si O Si O Si O O Si O O O O Si Si O Si O Si O Si O O O Si Si O O Si O O O Si O Si O Si Si Si O O O Si Si O O O Si O O O O O O O Si O O O O O O O O O Hf Hf O O O O O O O O Hf O O O O O O O Hf O O O O O O Hf Hf O O O O Hf O Hf Hf O O O Hf Hf O O O O Hf O O O Hf O Hf O O O Hf Hf Hf O Hf O Hf O Hf Hf Hf Hf O O Hf O O Sc O O Sc O Ga Ga O", "tags": "1000001100100110001011011011110010101011100100010011000011100010000010102122111222221221122212122111122111111221111212211121222222222211112211111111111111", "positions_angstrom": [[8.446, 9.134, 9.725], [5.124, 1.172, 6.368], [5.323, 3.706, 8.706], [8.865, 1.651, 6.071], [7.66, 2.62, 6.59], [10.136, 1.412, 7.041], [8.966, 0.546, 13.325], [3.997, 0.445, 10.35], [8.237, 4.099, 6.337], [4.528, 6.225, 8.712], [0.793, 8.878, 12.951], [8.641, 9.618, 8.198], [7.549, 8.554, 5.346], [4.291, 0.069, 13.754], [3.616, 2.579, 11.701], [0.167, 6.698, 8.732], [8.772, 8.165, 7.496], [3.753, 8.69, 9.173], [2.966, 10.029, 9.554], [9.89, 0.076, 7.919], [9.526, 4.162, 10.056], [5.309, 0.798, 12.695], [0.75, 8.021, 7.936], [8.435, 7.497, 15.708], [1.625, 10.057, 12.168], [2.434, 0.303, 8.232], [7.556, 7.93, 10.437], [7.819, 6.315, 10.128], [2.478, 3.546, 11.055], [3.271, 4.514, 10.067], [5.025, 7.752, 8.756], [9.002, 6.321, 5.527], [6.034, 1.946, 10.477], [10.246, 2.674, 8.07], [9.887, 1.575, 12.472], [6.013, 2.256, 8.903], [0.908, 0.955, 12.482], [3.163, 4.462, 7.309], [10.294, 2.764, 9.757], [1.731, 4.452, 12.138], [7.965, 8.115, 11.968], [3.552, 1.296, 5.988], [1.809, 5.321, 7.006], [3.074, 10.102, 12.8], [9.44, 5.14, 6.556], [1.423, 5.681, 8.559], [2.34, 0.419, 6.622], [9.135, 5.555, 10.679], [8.935, 7.883, 5.887], [7.305, 10.165, 7.473], [1.722, 9.712, 10.578], [9.998, 2.98, 13.248], [4.047, 4.688, 8.701], [1.264, 8.144, 6.387], [5.156, 1.198, 8.006], [0.493, 4.634, 6.286], [6.052, 8.111, 9.939], [4.736, 1.457, 11.342], [9.572, 1.736, 10.826], [9.471, 5.82, 8.033], [0.996, 1.225, 6.216], [10.416, 8.448, 5.483], [9.328, 5.595, 12.274], [2.024, 6.709, 6.14], [6.22, 2.295, 5.878], [6.49, 9.203, 6.425], [7.465, 2.416, 8.194], [5.609, 8.139, 7.281], [10.28, 6.805, 10.311], [2.268, 9.375, 6.099], [1.366, 2.763, 10.148], [5.518, 10.246, 5.69], [4.408, 5.042, 22.63], [2.052, 4.264, 14.97], [6.893, 10.291, 20.863], [8.368, 3.292, 22.25], [6.842, 5.204, 17.191], [2.355, 7.129, 15.847], [9.881, 7.639, 16.529], [1.643, 3.288, 20.864], [4.41, 8.54, 22.627], [6.89, 3.292, 20.867], [9.615, 3.3, 20.662], [4.411, 1.541, 22.627], [4.9, 10.145, 16.931], [5.778, 5.042, 21.157], [4.368, 10.293, 20.67], [7.2, 1.193, 15.662], [3.338, 8.436, 18.084], [1.643, 6.788, 20.866], [1.968, 1.536, 22.677], [9.663, 1.543, 22.616], [2.343, 9.634, 15.45], [0.529, 5.039, 21.149], [5.29, 1.515, 18.985], [7.222, 8.542, 22.678], [1.968, 5.036, 22.679], [10.362, 10.264, 16.076], [0.595, 2.439, 16.565], [7.413, 8.729, 16.074], [9.744, 7.564, 12.64], [0.532, 8.537, 21.147], [4.364, 6.794, 20.672], [0.22, 5.25, 16.863], [5.212, 6.884, 16.804], [5.706, 8.534, 19.045], [4.058, 8.46, 16.048], [0.391, 6.584, 14.038], [0.623, 4.565, 13.717], [0.533, 1.538, 21.146], [7.223, 1.54, 22.677], [3.152, 5.144, 17.927], [0.054, 1.643, 19.04], [4.245, 6.74, 18.59], [2.032, 1.145, 16.222], [1.968, 8.539, 22.678], [3.474, 1.967, 17.364], [6.892, 6.791, 20.868], [1.645, 10.289, 20.861], [0.854, 8.331, 15.194], [9.058, 8.338, 14.375], [7.789, 6.06, 15.536], [9.661, 5.044, 22.623], [10.203, 3.465, 18.081], [9.663, 8.54, 22.618], [8.369, 6.79, 22.251], [4.363, 3.297, 20.672], [9.616, 6.792, 20.662], [7.221, 5.041, 22.68], [3.114, 3.287, 22.256], [8.369, 10.29, 22.248], [5.78, 1.541, 21.156], [9.619, 10.292, 20.662], [3.115, 10.287, 22.253], [0.28, 8.404, 18.963], [8.51, 10.422, 15.182], [7.935, 6.956, 18.103], [9.916, 6.644, 18.408], [3.115, 6.787, 22.256], [5.781, 8.542, 21.155], [3.889, 10.476, 18.602], [5.659, 5.166, 18.966], [5.684, 3.587, 16.841], [10.276, 10.292, 18.362], [3.879, 1.213, 14.862], [4.901, 9.228, 14.4], [5.404, 1.619, 16.297], [0.403, 5.027, 19.153], [8.372, 10.088, 18.033], [4.45, 3.393, 18.515], [8.396, 4.179, 17.819], [2.017, 5.331, 16.445], [7.171, 8.733, 18.002], [1.915, 0.119, 17.938]]}, "run_times": ["melt and quench of 2 cells with the learned potential PET-MAD, 64 runs (154 atoms): 1,962 to 5,348 s each on 4 vCPUs (AMD EPYC, Intel Xeon).", "r²SCAN relaxation, 128 runs (154 atoms): 89 to 797 s each on 16 vCPUs (AMD EPYC, Intel Xeon).", "HSE06 single point, 4 runs (154 atoms): 390 to 873 s each on 16 vCPUs (AMD EPYC, Intel Xeon)."]}